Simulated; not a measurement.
{"formula": "CsNa2PSe4", "space_group": "I-42m", "property": "orbital make-up of the electronic states", "method": {"name": "r²SCAN+rVV10, with Löwdin's projections of the states", "program": "our DFT code", "known_error": "In our tests on 61 crystals, our DFT code and VASP agreed within 0.05 eV on a centre and 1 point on a share nine times in ten, but another choice of orbitals often changes a share by 10 to 60% of itself, and typically moves a centre by 0.1 eV, or by 0.3 for an early metal's d and 0.7 for a metal's p."}, "notes": ["Our DFT code projects the states on free atoms' orbitals, made orthogonal by Löwdin's method, and our own script averages over energy, so counts and shares are approximate.", "A shell's centre is the mean energy of the middle 80% of its filled states, over all its element's atoms, and its marks are the means around their 10% and 90% points. Its count includes its share of the bonds, so a formally empty shell has one too.", "Energies are from the valence-band top, and states are counted down to −17 eV. A shell may have gaps between its marks, so its centre is a mean and needn't be a level. Weight in a distant band can pull a mark far out, and the centre too.", "The shares of the highest filled and the lowest empty state are means over any states that are degenerate with them. Those within 0.3 eV can differ, since a flatter band nearby can outweigh that state.", "The empty d shell of Cs isn't projected on, so the other atoms' shares take in part of that weight.", "These states are calculated without spin–orbit coupling, which would split Cs 5p and Se 4p.", "The remaining notes are on the crystal's structure and ground state.", "The gap in r²SCAN+rVV10 is typically 20 to 30% too narrow, by our tests."], "caution": "Some of these results are doubtful; see the notes after them.", "structure": {"cell": {"a": 7.422, "c": 8.812}, "sites": [["Cs", "2a", 0, 0, 0], ["Na", "4d", 0, 0.5, 0.25], ["P", "2b", 0, 0, 0.5], ["Se", "8i", 0.1752, 0.1752, 0.3606]], "relaxed_in": "r²SCAN+rVV10", "starting_structure": "a calculated one from the Alexandria database"}, "values": {"filled_shells": {"Cs 5p": {"electrons_per_atom": 6.0, "centre_eV": -7.5, "lower_mark_eV": -7.7, "upper_mark_eV": -7.2}, "P 3p": {"electrons_per_atom": 2.9, "centre_eV": null, "lower_mark_eV": null, "upper_mark_eV": -4.1}, "Se 4p": {"electrons_per_atom": 4.8, "centre_eV": -1.54, "lower_mark_eV": -4.8, "upper_mark_eV": -0.3}}, "shares_within_0.3_eV_of_the_valence_band_top_percent": {"Se 4p": 98, "the rest": 2}, "shares_within_0.3_eV_of_the_conduction_band_bottom_percent": {"Se 4p": 59, "P 3p": 1, "the rest": 40}, "shares_of_the_highest_filled_state_percent": {"Se 4p": 99, "the rest": 1}, "shares_of_the_lowest_empty_state_percent": {"Se 4p": 59, "the rest": 41}}, "ground_state": {"method": "r²SCAN+rVV10", "program": "our DFT code", "energy_above_hull_meV_per_atom": 27, "magnetic_order": "none"}, "notes_on_the_results": {"notes": ["Part of P 3p lies far down, among the s bands, which pull its lower mark down to −12.3 eV, and can pull its centre too, which comes out at −6.12 eV, so neither is given as a value.", "The highest energy at which Cs 5p holds most of the states is −7.23 eV, and the next band begins 2.60 eV above that.", "The rest of the states lies in shells that aren't named, such as most elements' outer s, or in no orbital, as between the atoms. At the conduction-band bottom it is so large that the named shells are a poor description. Most metals' empty p shells aren't projected on, so their neighbours' counts and shares take in part of that weight."]}, "run_times": {"this_property": ["Our DFT code, r²SCAN+rVV10 single point with density of states (8 atoms, 5×5×5 k-mesh, 11×11×11 k-mesh for the density of states): 37 s on 16 vCPUs (Intel Xeon)."]}}